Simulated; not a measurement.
{"formula": "SrMg14NiO16", "space_group": "Pmmm", "property": "magnetic ground state among collinear orders", "method": {"name": "r²SCAN+U (U = 2.4 eV on Ni)", "program": "dft", "known_error": "On oxides and halides with a U in our tests, it told rightly whether a magnet has a net moment or is an antiferromagnet in 158 of 184, missed measured ordered moments by 0.3 μB on average, and gave an order to 10 of 11 that really have none. Its competing phases and elements may have used any of our builds. Put on one zero, their energies agreed within 0.13 meV per atom in nine of ten, but about one magnetic run in fifty ended in another state."}, "notes": ["The moments are spins alone, and a site's is that within a sphere whose radius is about 0.4 of its atom's shortest bond.", "A label such as O5 counts that element's sites, in the structure's order.", "In our tests on oxides of divalent Mn or Ni, the gap in r²SCAN with a U was mostly too narrow, by up to 1.8 eV."], "caution": "Some of these results are doubtful; see the notes after them.", "structure": {"cell": {"a": 4.338, "b": 8.54, "c": 8.552}, "sites": [["Sr", "1a", 0, 0, 0], ["Mg", "1c", 0, 0, 0.5], ["Mg", "1g", 0, 0.5, 0.5], ["Mg", "2o", 0.5, 0.2604, 0], ["Mg", "2p", 0.5, 0.2517, 0.5], ["Mg", "2s", 0.5, 0, 0.2595], ["Mg", "2t", 0.5, 0.5, 0.2499], ["Mg", "4u", 0, 0.2561, 0.2553], ["Ni", "1e", 0, 0.5, 0], ["O", "1b", 0.5, 0, 0], ["O", "1d", 0.5, 0, 0.5], ["O", "1f", 0.5, 0.5, 0], ["O", "1h", 0.5, 0.5, 0.5], ["O", "2m", 0, 0.2709, 0], ["O", "2n", 0, 0.2547, 0.5], ["O", "2q", 0, 0, 0.2719], ["O", "2r", 0, 0.5, 0.2557], ["O", "4v", 0.5, 0.2505, 0.2497]], "relaxed_in": "r²SCAN+U (U = 2.4 eV on Ni)", "starting_structure": "a calculated one from the Materials Project"}, "values": {"magnetic_order": "antiferromagnetic", "kind_of_order_is_decided_in_this_method": true, "net_moment_μB_per_formula_unit": 0.0, "site_moments_μB": {"Ni": [1.64, -1.64], "O5": [0.04, -0.04], "O8": [0.04, -0.04]}, "list_of_orders": [{"order": "the ground state's order (spins opposed in all of the Ni–Ni pairs at 4.34 Å and all at 8.55 Å)", "energy_meV_per_magnetic_atom": -49}, {"order": "spins opposed in all of the Ni–Ni pairs at 4.34 Å and half at 8.55 Å", "energy_meV_per_magnetic_atom": -49}, {"order": "spins opposed in all of the Ni–Ni pairs at 4.34 Å and none at 8.55 Å", "energy_meV_per_magnetic_atom": -48}, {"order": "spins opposed in none of the Ni–Ni pairs at 4.34 Å and all at 8.55 Å", "energy_meV_per_magnetic_atom": -0.9}, {"order": "parallel spins", "energy_meV_per_magnetic_atom": 0}]}, "ground_state": {"method": "r²SCAN+U", "program": "dft", "energy_above_hull_meV_per_atom": 98}, "notes_on_the_results": {"notes": ["By their coarse meshes of k-points, the list's energies can be several meV off.", "Spins are opposed in all of the Ni–Ni pairs at 4.34 Å. The spins form alternating (111) layers, 3.5 Å apart. The pairs that O bridges at over 140° are Ni–O–Ni at 4.34 Å (180°), all opposed.", "This is the lowest state found from nine collinear starts. The list's distances and energies, per Ni, are from rougher runs with fewer k-points, on the structure relaxed from parallel spins. With the full k-points, and relaxed only where that promised a gain, this state lies 49 meV per Ni below parallel spins. Relaxing this order promised next to no gain, so its structure is the one to which the parallel start relaxed. The list leaves out further states, from −0.9 up."]}}